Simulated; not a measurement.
{"formula": "ZnH2SBr2", "space_group": "Cmc2_1", "property": "spin–orbit splittings at the band edges", "method": {"name": "r²SCAN with spin–orbit coupling", "program": "dft", "known_error": "In our tests on 11 semiconductors with no atom heavier than tellurium, r²SCAN's split-off energies were typically 5% under the measured ones (in Carrier and Wei, arXiv:cond-mat/0403409), while its gaps are usually too narrow, and its spin splittings have had only one test against measurement (Sakano et al., arXiv:1205.3005)."}, "notes": ["The bands, and so the gap, were made self-consistent with spin–orbit coupling, with no atom moved.", "Coordinates of k are in the reciprocal axes of the conventional cell.", "The remaining notes are on the crystal's structure and ground state.", "The gap in r²SCAN+rVV10 is typically 20 to 30% too narrow, by our tests."], "caution": "The crystal's structure or ground state is in some doubt; see the notes after the results.", "values": {"r²SCAN_gap_without_the_coupling_eV": 3.32, "r²SCAN_gap_with_the_coupling_eV": 3.29, "valence_top_at": "near k = (0.48, 0.02, 0)", "conduction_bottom_at": "Γ", "valence_spin_splitting_meV": 18, "conduction_spin_splitting_meV": 0, "conduction_spin_splitting_coefficient_α_eV_Å": "under 0.05"}, "structure": {"cell": {"a": 13.178, "b": 5.239, "c": 7.783}, "sites": [["Zn", "4a", 0, 0.303, 0], ["H", "8b", 0.0746, 0.1751, 0.3584], ["S", "4a", 0, 0.0265, 0.2824], ["Br", "8b", 0.1518, 0.5204, 1.0231]], "relaxed_in": "r²SCAN+rVV10", "starting_structure": "a calculated one from the Alexandria database"}, "ground_state": {"method": "r²SCAN+rVV10", "program": "dft", "energy_above_hull_meV_per_atom": 80, "magnetic_order": "none"}, "notes_on_the_results": {"notes": ["Without the coupling, neither edge is a threefold level that lies clear of the other bands, so no split-off energy is given.", "Spins at the valence edge: the band's two branches lie 18 meV apart. The edge is a valley away from the k-points at which time reversal makes them meet, so it has no linear coefficient.", "Spins at the conduction edge: the band's two branches lie within 1 meV of each other. Near Γ they have no splitting that is linear in k, or one with a coefficient under 0.05 eV Å. The fit gives about 0.014, which is too small to be resolved here.", "The remaining notes are on the crystal's structure and ground state.", "The crystal's relaxation moved far from the starting structure."]}, "run_times": {"this_property": ["r²SCAN single point, 2 runs (12 atoms): 8 s (45 k-points) and 17 s (160 k-points) on 4 vCPUs (Intel Xeon).", "r²SCAN single point with band energies, 2 runs (12 atoms, 45 k-points): 12 s (bands at 17 k-points) and 17 s (bands at 46 k-points) on 4 vCPUs (Intel Xeon).", "r²SCAN+SOC single point with band energies (12 atoms, 45 k-points, with a search for the band edges over many further k-points): 52 s on 16 vCPUs (Intel Xeon).", "Together these used 17 vCPU-minutes."]}}